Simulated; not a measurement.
{"material": "amorphous Dy₀.₆Hf₀.₄O₁.₇ on GaN", "family": "amorphous insulators on GaN and silicon carbide", "design": {"channel": "GaN", "host": "Dy", "guest": "Hf", "share": 0.4, "nitrogen": 0}, "what": "one cell of amorphous Dy₀.₆Hf₀.₄O₁.₇", "formula": "Dy22Hf15O63", "method": "Quenched from the melt with the learned potential PET-MAD, which also gave the vibrations, and relaxed with its cell in r²SCAN (our DFT code). The gap with vibrations is from one snapshot, so its difference from the gap at rest is noisy. A gap is at Γ. It passes over one filled level for every 20 anions, and up to as many empty ones that are spread over fewer than ten atoms. The optical permittivity is from r²SCAN in VASP.", "check_against_measurements": {"summary": "Barriers for holes were compared with 18 photoemission values from three groups, mostly of simple oxides on GaN. A change of insulator within one group's values was 0.63 eV off, against 1.03 eV for predicting no change, but among the metal oxides alone it was hardly better than predicting no change. Barriers for electrons failed the same check (1.6 eV off, no better than no change), and oxynitrides, the interface's own dipole and the other properties are unchecked.", "properties": {"barrier for holes": {"bar": "missed, with an error in a change of 0.63 eV, where 0.5 was allowed and predicting no change gives 1.03", "least_change_taken_as_resolved": "0.65 eV"}}, "failed": {"barrier for electrons": "an error in a change of 1.63 eV, against a bar of 0.50 and 1.60 for predicting no change"}}, "known_limit": "Against 12 measured cases on GaN and SiC, ten of this method's conduction edges were within about 0.8 eV, as often high as low. MgO's was about 3 eV too low, and that of an oxide of Al and Ti 1.5 eV too high. So a change in the barrier for electrons between insulators was no better than predicting none. Where our DFT code holds a lanthanide's 4f shell in the core, it uses pslibrary's PAW files with an added f projector. That projector was set by agreement with VASP, so a repeat in VASP isn't wholly independent.", "caveats": ["The learned potential treated Dy as Y. DFT has Dy with its 4f shell in the core, so the edges leave out any 4f levels.", "By our own rule, a cell is partly crystallised if its cations' strongest Bragg peak is over half a perfect crystal's. Glassy ones have 0.15 to 0.4 of it, and some lie between.", "The hybrid's gaps of these glasses can miss those of real films by about 2 eV either way. Silica's is 9.9 eV against a measured 8.9 (Afanas'ev and Stesmans, 2000), and MgO's barriers on GaN are 2.3 eV for holes and 0.1 for electrons, against a measured 1.2 and 2.8 (Supardan and colleagues, 2019)."], "quench_ps": 13.8, "partly_crystallised": false, "density_g_cm3": 8.312, "optical_permittivity_zz": 3.825, "gap_ev": {"r2scan": 4.505, "hse06": 5.536, "dielectric_dependent_pbe0": 6.381, "dielectric_dependent_pbe0_with_vibrations": 6.207}, "cations": {"Dy": {"anions_around": 6.455, "median_bond_angstrom": 2.291}, "Hf": {"anions_around": 5.733, "median_bond_angstrom": 2.09}}, "largest_force_left_ev_angstrom": 0.055, "structure_from_learned_potential": {"lattice_angstrom": [[11.333, 0.0, 0.0], [0.0, 11.333, 0.0], [0.0, 0.0, 11.333]], "sites_fractional": [["O", 0.1856, 0.9098, 0.3842], ["Dy", 0.9648, 0.2727, 0.4419], ["Dy", 0.0412, 0.0137, 0.7348], ["O", 0.2798, 0.3781, 0.4489], ["Dy", 0.7795, 0.9215, 0.0493], ["O", 0.779, 0.3085, 0.4326], ["O", 0.5398, 0.4063, 0.4705], ["Dy", 0.4255, 0.5047, 0.3359], ["O", 0.1777, 0.0169, 0.1726], ["Hf", 0.6525, 0.3022, 0.5737], ["Dy", 0.9456, 0.4208, 0.0135], ["O", 0.1021, 0.0259, 0.9281], ["O", 0.7953, 0.2008, 0.6524], ["O", 0.4244, 0.5327, 0.7692], ["O", 0.8204, 0.3444, 0.8627], ["Dy", 0.2279, 0.2088, 0.555], ["O", 0.0139, 0.6422, 0.5301], ["O", 0.6287, 0.9696, 0.1674], ["Dy", 0.1519, 0.523, 0.4659], ["O", 0.5971, 0.52, 0.9656], ["O", 0.8058, 0.5824, 0.3849], ["Dy", 0.7183, 0.1607, 0.8446], ["O", 0.0479, 0.4179, 0.3345], ["O", 0.6473, 0.7434, 0.2627], ["O", 0.7506, 0.7118, 0.5668], ["O", 0.3502, 0.1816, 0.213], ["O", 0.4081, 0.9377, 0.0759], ["O", 0.4811, 0.9876, 0.7165], ["O", 0.15, 0.7885, 0.0427], ["Hf", 0.7885, 0.0578, 0.5298], ["Hf", 0.075, 0.6641, 0.7037], ["Hf", 0.4855, 0.6465, 0.8829], ["O", 0.3093, 0.4506, 0.1938], ["O", 0.1986, 0.5452, 0.6616], ["O", 0.0389, 0.1877, 0.6167], ["O", 0.9341, 0.142, 0.8342], ["Hf", 0.2991, 0.7739, 0.3946], ["O", 0.3522, 0.5724, 0.9878], ["Dy", 0.7779, 0.8067, 0.7439], ["O", 0.6372, 0.6861, 0.7975], ["O", 0.3423, 0.6131, 0.4721], ["O", 0.5939, 0.2904, 0.1549], ["O", 0.7963, 0.1171, 0.0152], ["Hf", 0.755, 0.7688, 0.4013], ["Dy", 0.5198, 0.1237, 0.1307], ["O", 0.9138, 0.8055, 0.3483], ["Hf", 0.2264, 0.9457, 0.0229], ["Dy", 0.2419, 0.4546, 0.8443], ["Dy", 0.6983, 0.3917, 0.2814], ["O", 0.3989, 0.7962, 0.8372], ["Hf", 0.9506, 0.2983, 0.735], ["Hf", 0.2866, 0.0545, 0.3192], ["O", 0.6244, 0.1348, 0.5124], ["Dy", 0.236, 0.6307, 0.13], ["O", 0.0634, 0.3658, 0.8504], ["O", 0.5688, 0.5188, 0.2132], ["Hf", 0.9754, 0.1194, 0.015], ["Hf", 0.5056, 0.9336, 0.9029], ["O", 0.5368, 0.1139, 0.9384], ["O", 0.8937, 0.6318, 0.7262], ["O", 0.0552, 0.5632, 0.1014], ["O", 0.9683, 0.4105, 0.5871], ["Hf", 0.9846, 0.7078, 0.983], ["Dy", 0.3938, 0.461, 0.6024], ["O", 0.1434, 0.1671, 0.3673], ["O", 0.7313, 0.4539, 0.6376], ["Dy", 0.9629, 0.6136, 0.2686], ["O", 0.3039, 0.3175, 0.6965], ["Dy", 0.4639, 0.4132, 0.0622], ["Dy", 0.5027, 0.9854, 0.5153], ["O", 0.8268, 0.4731, 0.1677], ["Dy", 0.184, 0.3065, 0.2308], ["Dy", 0.0159, 0.9626, 0.3012], ["Dy", 0.3993, 0.1863, 0.8084], ["O", 0.5668, 0.7726, 0.0226], ["O", 0.3509, 0.3157, 0.9416], ["O", 0.6865, 0.9199, 0.4687], ["O", 0.9444, 0.9864, 0.1262], ["Dy", 0.7308, 0.5148, 0.8196], ["O", 0.1609, 0.6642, 0.3202], ["O", 0.3643, 0.1082, 0.4688], ["Hf", 0.513, 0.8333, 0.1889], ["O", 0.6838, 0.9443, 0.8671], ["O", 0.909, 0.8365, 0.8914], ["O", 0.8699, 0.7372, 0.1226], ["O", 0.1407, 0.8294, 0.7161], ["Dy", 0.7064, 0.6183, 0.1029], ["O", 0.3616, 0.8437, 0.5535], ["O", 0.8502, 0.5834, 0.9548], ["O", 0.4206, 0.9195, 0.3294], ["O", 0.0358, 0.2623, 0.1001], ["Hf", 0.3107, 0.9024, 0.7128], ["O", 0.2304, 0.056, 0.6802], ["O", 0.3845, 0.7076, 0.2454], ["Hf", 0.8525, 0.56, 0.5588], ["O", 0.3292, 0.0045, 0.881], ["O", 0.097, 0.6146, 0.8714], ["O", 0.9035, 0.0844, 0.405], ["O", 0.5685, 0.2678, 0.7293], ["O", 0.87, 0.9548, 0.6473]]}, "structure_after_r2scan": {"lattice_angstrom": [[11.184, -0.167, 0.015], [-0.167, 11.325, -0.052], [0.015, -0.052, 11.455]], "sites_fractional": [["O", 0.1848, 0.9072, 0.367], ["Dy", 0.9632, 0.2727, 0.4474], ["Dy", 0.0438, 0.018, 0.7353], ["O", 0.2792, 0.3787, 0.4508], ["Dy", 0.778, 0.9177, 0.0457], ["O", 0.7783, 0.3143, 0.4343], ["O", 0.5386, 0.4064, 0.4724], ["Dy", 0.4213, 0.5001, 0.3384], ["O", 0.1777, 0.0317, 0.1663], ["Hf", 0.6506, 0.3014, 0.5724], ["Dy", 0.941, 0.4189, 0.0146], ["O", 0.0995, 0.0223, 0.9267], ["O", 0.7982, 0.2025, 0.6491], ["O", 0.4281, 0.5327, 0.7716], ["O", 0.8188, 0.3431, 0.8606], ["Dy", 0.232, 0.2092, 0.5528], ["O", 0.016, 0.644, 0.5336], ["O", 0.6325, 0.9728, 0.1683], ["Dy", 0.1484, 0.5214, 0.4667], ["O", 0.5943, 0.5196, 0.9683], ["O", 0.8034, 0.5825, 0.3861], ["Dy", 0.7197, 0.1572, 0.8399], ["O", 0.048, 0.41, 0.335], ["O", 0.6472, 0.7453, 0.2623], ["O", 0.7528, 0.7111, 0.5684], ["O", 0.3608, 0.1839, 0.2138], ["O", 0.4092, 0.9366, 0.0743], ["O", 0.4833, 0.9847, 0.7151], ["O", 0.1514, 0.7895, 0.0484], ["Hf", 0.7873, 0.0541, 0.5333], ["Hf", 0.0763, 0.6619, 0.7067], ["Hf", 0.4857, 0.6474, 0.8872], ["O", 0.3058, 0.4477, 0.1936], ["O", 0.2013, 0.5463, 0.662], ["O", 0.043, 0.1895, 0.6191], ["O", 0.9362, 0.1445, 0.8333], ["Hf", 0.2963, 0.7736, 0.3898], ["O", 0.3507, 0.5678, 0.9885], ["Dy", 0.7803, 0.8051, 0.7454], ["O", 0.6389, 0.6837, 0.8007], ["O", 0.3419, 0.6151, 0.4693], ["O", 0.6013, 0.2952, 0.1495], ["O", 0.7957, 0.1136, 0.0108], ["Hf", 0.7537, 0.7664, 0.4029], ["Dy", 0.5287, 0.1254, 0.1263], ["O", 0.913, 0.8089, 0.3493], ["Hf", 0.2256, 0.9488, 0.0234], ["Dy", 0.2453, 0.4538, 0.8437], ["Dy", 0.6982, 0.3961, 0.2842], ["O", 0.3988, 0.7941, 0.8357], ["Hf", 0.9524, 0.3003, 0.7354], ["Hf", 0.2913, 0.0562, 0.316], ["O", 0.6251, 0.1327, 0.5123], ["Dy", 0.2363, 0.6278, 0.1292], ["O", 0.0632, 0.3688, 0.8535], ["O", 0.5666, 0.5177, 0.2161], ["Hf", 0.976, 0.1187, 0.0127], ["Hf", 0.5054, 0.935, 0.8997], ["O", 0.538, 0.115, 0.9354], ["O", 0.8924, 0.6291, 0.7283], ["O", 0.0524, 0.563, 0.0998], ["O", 0.9715, 0.413, 0.5885], ["Hf", 0.9852, 0.7066, 0.9849], ["Dy", 0.3931, 0.4693, 0.6026], ["O", 0.1444, 0.1618, 0.3676], ["O", 0.7295, 0.4535, 0.6391], ["Dy", 0.9606, 0.6172, 0.266], ["O", 0.3064, 0.3205, 0.6952], ["Dy", 0.4609, 0.4102, 0.0658], ["Dy", 0.4999, 0.983, 0.515], ["O", 0.8265, 0.4775, 0.1695], ["Dy", 0.1794, 0.2997, 0.2299], ["Dy", 0.0135, 0.9708, 0.2989], ["Dy", 0.398, 0.1866, 0.8056], ["O", 0.5718, 0.7732, 0.0247], ["O", 0.3493, 0.314, 0.9389], ["O", 0.6833, 0.915, 0.4725], ["O", 0.9413, 0.9891, 0.1263], ["Dy", 0.7274, 0.5117, 0.8211], ["O", 0.1582, 0.6582, 0.3198], ["O", 0.3667, 0.1086, 0.4658], ["Hf", 0.5143, 0.8353, 0.1884], ["O", 0.6843, 0.9443, 0.8634], ["O", 0.9051, 0.8332, 0.8969], ["O", 0.8729, 0.7364, 0.1248], ["O", 0.1366, 0.8309, 0.7197], ["Dy", 0.7044, 0.6178, 0.104], ["O", 0.3503, 0.8449, 0.5513], ["O", 0.8485, 0.5803, 0.9563], ["O", 0.423, 0.9201, 0.3291], ["O", 0.0332, 0.2634, 0.0988], ["Hf", 0.3097, 0.9012, 0.7134], ["O", 0.2379, 0.059, 0.6815], ["O", 0.3839, 0.7071, 0.2439], ["Hf", 0.8509, 0.5613, 0.5599], ["O", 0.3286, 0.0028, 0.88], ["O", 0.0992, 0.6172, 0.8721], ["O", 0.9008, 0.0846, 0.4081], ["O", 0.5706, 0.2636, 0.7291], ["O", 0.8702, 0.9574, 0.6509]]}, "run_times": ["r²SCAN and HSE06 on the channel's crystal in our DFT code (4 atoms): 11 s on 16 vCPUs (Intel Xeon).", "melt, quench and vibrations of the glass with PET-MAD, 6 runs (100 atoms): 856 to 1,541 s each on 4 vCPUs (AMD EPYC, Intel Xeon).", "r²SCAN relaxation of the glass in our DFT code, 6 runs (100 atoms): 119 to 404 s each on 16 vCPUs (AMD EPYC, Intel Xeon).", "levels of the glass in our DFT code, once with HSE06 and twice with dielectric-dependent PBE0, 6 runs (100 atoms): 365 to 754 s each on 16 vCPUs (AMD EPYC).", "melt and quench of the insulator on the channel with PET-MAD, 10 runs (285 atoms): 618 to 1,987 s each on 16 vCPUs (AMD EPYC, Intel Xeon).", "r²SCAN relaxation of the stack in our DFT code, 10 runs (375 atoms): 428 to 2,221 s each on 16 vCPUs (Intel Xeon)."]}